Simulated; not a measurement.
{"formula": "Ga2(HPO3)3", "space_group": "P6_3/m", "property": "lattice thermal conductivity", "of": {"temperature_K": 300}, "method": {"name": "the phonons' Boltzmann equation with three-phonon, four-phonon and isotope scattering, and wave-like tunnelling between branches, on forces from r²SCAN", "program": "The DFT code, phono3py 4.13 and FourPhonon 1.3, with our own scripts for the force constants", "known_error": "In our test of r²SCAN near 300 K on 44 crystals that are bonded in three dimensions, it lay typically 13% above single crystals' measured values and 50% above polycrystals', and one in ten was off by a factor of 2. None of those was a metal or a magnet, or held hydrogen."}, "notes": ["The conductivity is a mean over directions, for the perfect lattice as it is at 0 K, whether or not that survives to this temperature.", "The force constants were fitted to the forces in 44 randomly displaced supercells, with Born charges found by perturbation theory with r²SCAN.", "The strongest bonds set the cubic forces' share, which says little of a loosely held atom.", "The carriers' medians are weighted by the heat that each mode carries, and that of the free path needn't be the product of the other two. These medians follow whichever modes still carry the heat, so more scattering can raise them.", "The carriers' speed along a direction is only its part that way, and the figures that name no direction are of the mean.", "Branches are counted from the lowest at each wavevector.", "The phonons' mesh has 175 wavevectors, and a listed mode's share of the heat is that of all its equivalent wavevectors together. The modes nearest Γ also stand for the longer waves that the mesh misses, so their shares, and those of the lowest frequencies, depend on the mesh. The four-phonon rates are sampled at random, so the lifetime and share of a mode that is scattered mostly that way can be far off.", "Tunnelling between branches is in the conductivity, and is left out of the shares of the heat and of the medians.", "Hydrogen's zero-point motion is large, and its effect on the force constants is left out. In our test, r²SCAN gave LiH 1.5 times its measured conductivity, and NaH 3 times a pressed pellet's.", "An element's sites are numbered in the order in which the structure lists them.", "Wavevectors q are in the reciprocal axes of the conventional cell.", "The remaining notes are on the crystal's structure and ground state.", "The gap in r²SCAN is typically 20 to 30% too narrow, by our tests."], "structure": {"cell": {"a": 7.942, "c": 7.253}, "sites": [["Ga", "4f", "1/3", "2/3", 0.0504], ["H", "6h", 0.0262, 0.1829, 0.25], ["P", "6h", 0.3568, 0.0475, 0.25], ["O", "6h", 0.1297, 0.5188, 0.25], ["O", "12i", 0.1642, 0.7317, 0.5739]], "relaxed_in": "r²SCAN", "starting_structure": "a measured one from the Crystallography Open Database"}, "values": {"conductivity_W_per_m_K": 3.1, "conductivity_by_axis_W_per_m_K": {"a": 1.6, "b": 1.6, "c": 6.0}, "isotopically_pure_conductivity_W_per_m_K": 3.1, "conductivity_in_100_nm_grains_W_per_m_K": 2.2, "conductivity_by_axis_within_one_100_nm_grain_W_per_m_K": {"a": 1.2, "b": 1.2, "c": 4.2}, "frequency_below_which_heat_is_carried_in_100_nm_grains_cm-1": {"50%": 56, "90%": 175}, "percent_of_heat_by_the_lowest_three_branches_in_100_nm_grains": 72, "lattice_thermal_diffusivity_mm2_per_s": 1.5, "isochoric_heat_capacity_MJ_per_m3_K": 2.04, "heat_carriers": {"median_free_path_nm": 32, "median_speed_km_per_s": 2.7, "median_lifetime_ps": 9.1, "percent_of_heat_capacity_that_carries_half_the_heat": 0.7}, "heat_carriers_along_the_best_direction": {"median_speed_km_per_s": 2.8, "median_lifetime_ps": 8.8, "percent_of_heat_capacity_that_carries_half_the_heat": 0.6}, "heat_carriers_along_the_worst_direction": {"median_speed_km_per_s": 1.7, "median_lifetime_ps": 19, "percent_of_heat_capacity_that_carries_half_the_heat": 0.23}, "frequency_below_which_heat_is_carried_cm-1": {"50%": 49, "90%": 132}, "percent_of_heat_by_frequency_cm-1": {"0 to 50": 52, "50 to 75": 27, "75 to 100": 6, "100 to 125": 4, "125 to 150": 3, "150 to 175": 1, "175 to 200": 1, "200 to 225": 1, "over 225": 5}, "percent_of_heat_by_branch": {"1": 19, "2": 26, "3": 35, "4": 2, "5": 2, "6": 2, "7 to 102": 14}, "modes_that_carry_the_most_heat": [{"branch": 3, "at": "q = (1/5, 0, 1/7)", "equivalent_wavevectors": 12, "frequency_cm-1": 56, "speed_km_per_s": 5.9, "lifetime_ps": 9.2, "percent_of_heat": 13.4}, {"branch": 3, "at": "q = (0, 0, 1/7)", "equivalent_wavevectors": 2, "frequency_cm-1": 47, "speed_km_per_s": 7.0, "lifetime_ps": 36, "percent_of_heat": 10.3}, {"branch": 2, "at": "q = (1/5, 0, 1/7)", "equivalent_wavevectors": 12, "frequency_cm-1": 34, "speed_km_per_s": 2.7, "lifetime_ps": 27, "percent_of_heat": 8.4}, {"branch": 3, "at": "q = (1/5, 0, 0)", "equivalent_wavevectors": 6, "frequency_cm-1": 34, "speed_km_per_s": 3.1, "lifetime_ps": 20, "percent_of_heat": 5.0}, {"branch": 2, "at": "q = (1/5, 0, 0)", "equivalent_wavevectors": 6, "frequency_cm-1": 27, "speed_km_per_s": 2.7, "lifetime_ps": 20, "percent_of_heat": 3.8}, {"branch": 1, "at": "q = (1/5, 0, 1/7)", "equivalent_wavevectors": 12, "frequency_cm-1": 26, "speed_km_per_s": 2.3, "lifetime_ps": 15, "percent_of_heat": 3.6}, {"branch": 2, "at": "q = (1/5, 0, 2/7)", "equivalent_wavevectors": 12, "frequency_cm-1": 47, "speed_km_per_s": 2.8, "lifetime_ps": 11, "percent_of_heat": 2.9}, {"branch": 3, "at": "q = (1/5, 1/5, 1/7)", "equivalent_wavevectors": 12, "frequency_cm-1": 70, "speed_km_per_s": 4.4, "lifetime_ps": 4.2, "percent_of_heat": 2.8}], "heat_capacity_weighted_anharmonic_linewidth_percent_of_frequency": 2.7, "cubic_forces_at_classical_thermal_displacements_percent_of_harmonic": 14, "four_phonon_percent_of_heat_carrying_phonons_scattering": 22, "tunnelling_percent_of_conductivity": 10}, "ground_state": {"method": "r²SCAN", "program": "dft", "energy_above_hull_meV_per_atom": 0, "magnetic_order": "none"}, "notes_on_the_results": {"notes": ["The conductivity would be 33% higher without four-phonon scattering, and 1% lower in the relaxation-time approximation.", "Our own correction for the longest sound waves, which phono3py's mesh samples poorly, gives 16% of the conductivity.", "The grains' walls are taken to scatter every phonon. The conductivity in grains includes 0.32 W/(m K) of tunnelling, which was calculated again with the walls' scattering added to the modes' widths. The values by axis within one grain include tunnelling.", "Tunnelling isn't calculated again for the mean values without four-phonon scattering and with one isotope of each element, but is held at 0.32 W/(m K).", "By the fitted force constants, the lowest optical mode at Γ is 81 cm⁻¹, with 63% of its kinetic energy on O (55% on O2) and 30% on Ga; and the lowest mode of the waves that double the cell, at M, is 34 cm⁻¹, moving the atoms mostly perpendicular to c, with 41% of its kinetic energy on Ga, 38% on O (25% on O2 and 12% on O1) and 21% on P. Under 40 cm⁻¹ the fit can be off by tens of cm⁻¹, and can hide a weak instability. A mode can be low because its atoms are heavy, so these shares needn't show which atom is held most loosely.", "A separate calculation of its harmonic spectrum, by frozen waves, found no imaginary mode at its own wavevectors."]}, "run_times": {"this_property": ["Drawing of randomly displaced supercells: 3 s on 4 vCPUs (AMD EPYC).", "r²SCAN single point, 48 runs: from 7 s (102 atoms, 2 k-points) to 35 s (170 atoms, 2×2×2 k-mesh) on 16 vCPUs, summing to 12 min.", "r²SCAN DFPT permittivity and Born charges with their ground state (34 atoms, 36 k-points, further k-points of its own for the field's response): 11 s on 16 vCPUs (AMD EPYC).", "phono3py and FourPhonon, phonon Boltzmann transport with three-phonon scattering and randomly sampled four-phonon processes, after a fit of force constants to given forces (34 atoms, 175 three-phonon q-points): 5.3 min on 16 vCPUs (AMD EPYC).", "Together these used 4.7 vCPU-hours."]}}